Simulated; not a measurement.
{"formula": "Ag2CdSiTe2Se2", "space_group": "C2", "property": "point defect", "of": {"defect": "F on Se's site"}, "method": {"name": "r²SCAN+rVV10 supercell at one k-point, searched from several starting structures in PBEsol, corrected for its size, and set against HSE06's band edges", "program": "VASP 6.6.1, with our DFT code for the band edges and the permittivity, and pydefect 0.10.1 for the correction"}, "notes": ["Charges from +1 to −1 were calculated, in a supercell of 48 atoms whose images lie 11.4 Å apart. There, at one mean-value k-point, away from Γ, VASP relaxed twelve defect structures with PBEsol, and then, with r²SCAN+rVV10, the best at each charge that the defect held. A relaxation stops, often at its first step in the second functional, once it is predicted to gain under 4 meV more in the first or 8 meV in the second, and that gain is counted. One that runs out of steps may have up to 50 meV left. The size correction (after Kumagai and Oba) uses a static permittivity of 10.2 to 11.5 by axis.", "The remaining notes are on the crystal's structure and ground state.", "r²SCAN+rVV10 puts Cu's and Ag's filled d levels too high, so such a compound's gap is typically 0.6 to 1.1 eV too narrow, and can close.", "With spin–orbit coupling a gap in r²SCAN+rVV10 is usually too narrow, so it needn't be nearer the real one than the gap without."], "caution": "Some of these results are doubtful; see the notes after them.", "structure": {"cell": {"a": 13.541, "b": 6.044, "c": 6.004, "beta": 114.75}, "sites": [["Ag", "4c", 0.2487, 0, 0.2842], ["Cd", "2a", 0, 0.533, 0], ["Si", "2b", 0, 0.051, 0.5], ["Te", "4c", 0.1277, 0.8039, 0.8387], ["Se", "4c", 0.1102, 0.253, 0.3738]], "relaxed_in": "r²SCAN+rVV10", "starting_structure": "a calculated one from the Open Quantum Materials Database"}, "values": {"host_band_gap_eV": 1.33, "stable_charges": [1, -1], "further_charges_may_be_stable": true, "transition_levels": [{"charges": "+1/-1", "above_valence_band_eV": 1.23, "below_conduction_band_eV": 0.1}], "formation_energy_with_fermi_level_at_valence_band_top_eV": {"+1": 0.67, "-1": 3.13}, "formation_energy_with_fermi_level_in_mid_gap_eV": 1.34, "growth_for_these_energies": {"favours_the_defect": "most", "chemical_potentials_from_elements_at_0_K_eV": {"F": -4.25, "Se": -0.76}, "in_equilibrium_with": ["the phases into which the crystal would decompose, in its place", "elemental Si", "solid SiSe₂ (structure by analogy)", "solid SiF₄ from the Materials Project"]}}, "ground_state": {"method": "r²SCAN+rVV10", "program": "our DFT code", "energy_above_hull_meV_per_atom": 60, "magnetic_order": "none"}, "notes_on_the_results": {"notes": ["Aligned by the mean electrostatic potential, HSE06's valence-band top lies 0.34 eV below r²SCAN+rVV10's, and its conduction-band bottom 0.20 eV above r²SCAN+rVV10's, whose gap is 0.79 eV with the supercell's settings. These values leave out spin–orbit coupling, which narrows the ground state's gap by 0.11 eV. Unless it is said below, a deep level stays put while those edges move, so its depth changes by that edge's shift.", "The level (+1/−1) takes more than one electron at once, but there the charge 0 lies 0.09 eV higher by a hydrogen-like estimate, so near that a negative U isn't shown.", "At a charge of +1, it has 1 Si at 1.61 Å, where Se had 1 Si at 2.29 Å, 2 Ag at 2.61 to 2.64 Å and 1 Cd at 2.71 Å (of which 2 Ag are now 3.80 Å away and 1 Cd is now 3.72 Å away), and lies 0.9 Å off the site, and 2 Ag atoms have moved 0.6 to 0.8 Å away from the defect's site. At a charge of −1, it has 1 Cd at 2.16 Å and 2 Ag at 2.32 to 2.53 Å, where Se had 1 Si at 2.29 Å, 2 Ag at 2.61 to 2.64 Å and 1 Cd at 2.71 Å (of which 1 Si is now 3.62 Å away), and lies 1.4 Å off the site, and one Ag atom has moved 1.5 Å towards the defect's site.", "These energies put the crystal 60 meV per atom above its competing phases of other formulas, so it is taken as level with them, which narrows the chemical potentials' range or fixes them.", "F₂ is taken as no richer than at 1000 K and 1 bar, and all else is at 0 K. No growth is in equilibrium with so unstable a crystal. Its own atoms' chemical potentials are on average 0.06 eV higher than those that are used, and one element's may be many times that, which would shift the formation energies, but not the levels.", "The level (+1/−1) lies so near the conduction-band bottom that the charge −1 may not be stable. Only the nearest neighbours are listed, so longer bonds may be left out."], "on_the_method": {"known_error": "Twenty donors' levels were 0.15 eV from measured ones on average, but the seven deeper than 0.1 eV were 0.4 off and the worst 1.4; formation energies were 0.5 eV off for Schottky and Frenkel pairs, nearly all in halides, and a like calculation of neutral oxygen vacancies was 0.8 eV off."}}, "run_times": {"this_property": ["Our DFT code, r²SCAN single point, 2 runs (8 atoms): 10 s (48 k-points) and 22 s (200 k-points) on 4 vCPUs.", "Our DFT code, r²SCAN single point with band energies, 3 runs (8 atoms, 96 k-points): from 16 s (bands at 17 k-points) to 44 s (bands at 180 k-points) on 4 vCPUs, summing to 96 s.", "Our DFT code, HSE06 single point with band energies (8 atoms, 75 k-points, bands at 2 k-points): 2.4 min on 16 vCPUs (AMD EPYC).", "Our DFT code, HSE06 single point (8 atoms, 75 k-points): 1.8 min on 16 vCPUs (AMD EPYC).", "Our DFT code, r²SCAN single point with band energies (8 atoms, 100 k-points, bands at 4 k-points): 16 s on 4 vCPUs (AMD EPYC).", "Our DFT code, r²SCAN DFPT Γ-point phonons, permittivity and Born charges with their ground state (8 atoms, 96 k-points, 648-point k-mesh for the density and further k-points of its own for the field's response): 3.2 min on 16 vCPUs (AMD EPYC).", "pydefect, finite-size charge corrections, 11 runs: 2 to 3 s each on 4 vCPUs (AMD EPYC), summing to 23 s.", "Its runs, timed or not, include those on the perfect crystal, and any on an element, but not those behind its hull of competing phases."]}}